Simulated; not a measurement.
{"formula": "Ba2LuCrO6", "space_group": "Fm-3m", "property": "relaxed structure and formation energy", "method": {"name": "r²SCAN+U (U = 1 eV on Cr)", "program": "dft", "known_error": "On oxides and halides with a U in our tests, it missed measured formation enthalpies by 0.03 eV per atom and volumes by 1% on average. Its competing phases and elements may have used any of our builds. Put on one zero, their energies agreed within 0.13 meV per atom in nine of ten, but about one magnetic run in fifty ended in another state."}, "notes": ["A learned potential took the relaxation's first steps, and DFT finished it. No distortion of lower symmetry was looked for, except any that an order of spins or orbitals brings, so the crystal may be unstable against one.", "The hull is built from a list of measured and predicted phases of these elements, in the same method. Most of those were relaxed by a learned potential and then loosely by DFT, which in a few left the potential's cell as it was.", "The energies of the metals with a U, and of O₂, F₂ and Cl₂, each have a shift that is fitted to measured formation enthalpies.", "The formation energy is relative to bcc Ba, hcp Lu (ferromagnetic in r²SCAN, unlike the real metal; the moments lower that metal by about 25 meV per Lu atom), Cr's fitted energy and O₂'s fitted energy.", "Our list of phases has no other structure of this formula, so none was compared.", "r²SCAN+U can choose the wrong magnetic order, or give one to a crystal that really has none."], "caution": "Some of these results are doubtful; see the notes after them.", "structure": {"cell": {"a": 8.152}, "sites": [["Ba", "8c", 0.25, 0.25, 0.25], ["Lu", "4a", 0, 0, 0], ["Cr", "4b", 0.5, 0.5, 0.5], ["O", "24e", 0.2687, 0, 0]], "relaxed_in": "r²SCAN+U (U = 1 eV on Cr)", "before_relaxation": {"source": "a calculated one from the Alexandria database", "space_group": "Fm-3m", "cell": {"a": 8.245}, "sites": [["Ba", "8c", 0.25, 0.25, 0.25], ["Lu", "4a", 0, 0, 0], ["Cr", "4b", 0.5, 0.5, 0.5], ["O", "24e", 0.2662, 0, 0]]}}, "values": {"formation_energy_eV_per_atom": -2.945, "energy_above_hull_meV_per_atom": 82, "band_gap_eV": 0.45, "gap_is_direct": false, "least_direct_gap_eV": 0.63, "density_g_per_cm3": 7.33, "volume_Å3_per_atom": 13.55, "magnetic_order": "ferromagnetic", "kind_of_order_is_decided_in_this_method": true, "net_moment_μB_per_formula_unit": 1.0, "dimensions_of_bonding": 3, "is_polar": false, "nearest_neighbours_Å": {"Cr–O": 1.89, "Lu–O": 2.19, "Ba–O": 2.89}, "neighbours": {"Ba": "12 O at 2.89 Å [BaO₁₂ cuboctahedron]", "Lu": "6 O at 2.19 Å [LuO₆ octahedron]", "Cr": "6 O at 1.89 Å [CrO₆ octahedron]", "O": "1 Cr at 1.89 Å, 1 Lu at 2.19 Å and 4 Ba at 2.89 Å"}, "shortest_distances_of_other_pairs_Å": {"Ba–Lu": 3.53, "Ba–Cr": 3.53}, "lowest_mixture_of_other_formulas": [{"formula": "Ba3Cr2O8", "space_group": "C2", "share_of_atoms": 0.65, "formation_energy_eV_per_atom": -2.686, "structure_is_from": "the Materials Project"}, {"formula": "BaLu2O4", "space_group": "Pnma", "share_of_atoms": 0.35, "formation_energy_eV_per_atom": -3.661, "structure_is_from": "the Materials Project"}], "energy_above_that_mixture_meV_per_atom": 82}, "notes_on_the_results": {"notes": ["Through its 12 O, Ba shares faces with 6 Ba, 4 Lu and 4 Cr, and corners with 12 Ba. Through its 6 O, Lu shares faces with 8 Ba, and corners with 6 Cr. Through its 6 O, Cr shares faces with 8 Ba, and corners with 6 Lu.", "Occupations of the d shells' natural orbitals, out of 1 for each spin, with U = 1 eV on Cr: Cr, majority 0.96, 0.47 × 2, 0.40 × 2 and minority 0.39 × 2, 0.27 × 2, 0.21.", "The electrons with a U may settle in several states, and this is the lowest that a search found in this cell. The orbitals with a U have less symmetry than the starting structure, and the atoms were free to follow.", "The band gap is indirect, from L to Γ. Both edges of the gap belong to the majority spin. The least direct gap within one spin lies at a point near k = (0.48, 0.27, 0.27). Here k is in the reciprocal axes of the conventional cell.", "In our tests on oxides of tetravalent or pentavalent Cr, so narrow a gap in r²SCAN with a U was typically a quarter of HSE06's. So it may be several times too narrow, though the only one that we could set against measurement was too wide."]}, "run_times": {"relaxation_and_ground_state": ["The learned potential PET-OMat, first guess at the structure, which DFT may not use (10 atoms): 8 s on 4 vCPUs (AMD EPYC).", "r²SCAN+U single point, 3 runs (10 atoms, 4×4×4 k-mesh, spin-polarised): 15 to 19 s each on 4 vCPUs (Intel Xeon), summing to 51 s.", "r²SCAN+U search for the lowest filling of the orbitals, 2 runs (10 atoms, 16 k-points, spin-polarised, light settings): 8 to 67 s each on 4 vCPUs (Intel Xeon).", "r²SCAN+U single point, 13 runs (10 atoms): from 8 s (5×5×5 k-mesh, light settings) to 34 s (400 k-points, spin-polarised) on 4 vCPUs (Intel Xeon), summing to 4.0 min.", "r²SCAN+U single point, 5 runs (spin-polarised, light settings): from 8 s (20 atoms, 64 k-points) to 25 s (20 atoms, 108 k-points) on 16 vCPUs (Intel Xeon), summing to 84 s.", "r²SCAN+U relaxation (10 atoms, 5×5×5 k-mesh, spin-polarised, 5 steps): 28 s on 4 vCPUs (Intel Xeon).", "r²SCAN+U relaxation, 5 runs (spin-polarised): from 10 s (10 atoms, 5×5×5 k-mesh, 5 steps) to 3.8 min (40 atoms, 128 k-points, 7 steps) on 16 vCPUs (Intel Xeon), summing to 7.0 min.", "r²SCAN+U single point with band energies, 2 runs (10 atoms, 8×8×8 k-mesh, spin-polarised): 15 s (bands at 21 k-points) and 51 s (bands at 111 k-points) on 16 vCPUs (Intel Xeon).", "Together these used 3.0 vCPU-hours."]}}